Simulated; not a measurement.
{"formula": "Bi3O2Se3", "space_group": "I4/mmm", "property": "surface energy and band edges", "of": {"face": "(1 0 1)", "termination": "Bi, with O at 0.11 Å, Se at 0.35 Å and Bi at 0.59 Å beneath it as cut"}, "method": {"name": "r²SCAN+rVV10 on a slab, with HSE06 for the band edges that are marked so", "program": "dft", "known_error": "In our tests on ten faces, ionisation energies were on average 0.4 eV off in HSE06 and 0.8 in r²SCAN, and up to 1.1 and 1.7 too low (MgO), and seven faces' affinities 0.3 and 0.4 eV off on average, and up to 0.9 and 1.2; the surface energy is untested."}, "notes": ["The band edges are the crystal's own, and leave out the face's states in the gap.", "Layers, chains or molecules can stay where the learned potential left them, with forces under the limit, so the outer atoms' moves are unsure.", "The cut breaks 13.3 Bi–Se (2.90 to 3.20 Å) and 4.4 Bi–O (2.36 Å) bonds per nm², for the two new faces together.", "The slab is bare and stoichiometric. A learned potential (PET-OMat) chose its cut and starting positions, from which r²SCAN+rVV10 relaxed it, with its middle held. A reconstruction may have been missed.", "The remaining notes are on the crystal's structure and ground state.", "The ground state's two gaps alone don't show whether spin–orbit coupling has inverted the bands.", "Without spin–orbit coupling, the gap in r²SCAN+rVV10 of a compound of Pb, Bi or Po can be far wider than the real one, as it is in PbTe and Bi₂Te₃.", "With spin–orbit coupling a gap in r²SCAN+rVV10 is usually too narrow, unless the bands are inverted, so it needn't be nearer the real one than the gap without."], "caution": "Some of these results are doubtful; see the notes after them.", "values": {"surface_energy_J_per_m2": 0.58, "ionisation_energy_eV": 4.55, "electron_affinity_eV": 3.96, "ionisation_energy_hse06_eV": 4.75, "electron_affinity_hse06_eV": 3.86, "gap_at_face_eV": 0.18, "empty_surface_states_below_conduction_bottom_eV": 0.41, "tensile_surface_stress_averaged_over_directions_N_per_m": 0.5, "outer_atoms_move_out_from_slab_middle_A": {"Bi": -0.4}}, "structure": {"cell": {"a": 4.017, "c": 44.73}, "sites": [["Bi", "4e", 0, 0, 0.0579], ["Bi", "4e", 0, 0, 0.2049], ["Bi", "4e", 0, 0, 0.3869], ["O", "8g", 0, 0.5, 0.0856], ["Se", "4e", 0, 0, 0.146], ["Se", "4e", 0, 0, 0.2825], ["Se", "4e", 0, 0, 0.4738]], "relaxed_in": "r²SCAN+rVV10", "starting_structure": "a calculated one, made by putting other elements into a structure from the Materials Project or the Crystallography Open Database and relaxing it with the learned potential PET-OMat", "slab": {"atoms": 80, "thickness_A": 20.0, "surface_cell": {"a": 4.02, "b": 22.54, "gamma": 95.1}}}, "ground_state": {"method": "r²SCAN+rVV10", "program": "dft", "energy_above_hull_meV_per_atom": 39, "magnetic_order": "none"}, "notes_on_the_results": {"notes": ["The surface stress isn't converged with thickness: a thinner slab gives 1.0 N/m.", "The values leave out spin–orbit coupling, which takes the crystal's gap from 0.59 to 0.13 eV, and can move both band edges. If it inverts the bands, the real face may have states that cross the gap."]}, "run_times": {"this_property": ["The learned potential PET-OMat, first guess at the structure, which DFT may not use (16 atoms): 7 s on 4 vCPUs (AMD EPYC).", "The learned potential PET-OMat, screening and relaxations of candidate slabs, 3 runs (at most 128 atoms): from 68 s (1 face) to 8.9 min (14 faces) on 16 vCPUs (AMD EPYC), summing to 11 min.", "r²SCAN+rVV10 relaxation in a fixed cell, 2 runs (36 k-points, cell with vacuum): 20 s (16 atoms, 5 steps) and 2.0 min (32 atoms, 2 steps) on 4 vCPUs.", "r²SCAN+rVV10 relaxation in a fixed cell, 5 runs (cell with vacuum): from 37 s (48 atoms, 6 k-points, 8 steps) to 7.0 min (144 atoms, 6 k-points, 9 steps) on 16 vCPUs, summing to 14 min.", "r²SCAN+rVV10 single point, 5 runs: from 7 s (16 atoms, 16 k-points, cell with vacuum) to 97 s (16 atoms, 126 k-points) on 4 vCPUs, summing to 3.0 min.", "r²SCAN+rVV10 single point, 7 runs: from 25 s (16 atoms, 119 k-points) to 9.1 min (144 atoms, 28 k-points, cell with vacuum) on 16 vCPUs, summing to 19 min.", "r²SCAN+rVV10 single point with band energies, 2 runs (cell with vacuum): 17 s (32 atoms, 49 k-points, bands at 23 k-points) and 4.3 min (80 atoms, 14 k-points, bands at 14 k-points) on 16 vCPUs.", "r²SCAN+rVV10 single point with band energies (16 atoms, 49 k-points, bands at 1 k-point): 8 s on 4 vCPUs (AMD EPYC 9R45).", "HSE06 single point with band energies (16 atoms, 49 k-points, bands at 3 k-points): 37 s on 16 vCPUs (AMD EPYC).", "HSE06 single point, 2 runs (cell with vacuum): 22 s (16 atoms, 16 k-points) and 5.2 min (48 atoms, 4 k-points) on 16 vCPUs.", "Together these used 15 vCPU-hours.", "These runs were for 3 cuts of its faces together."]}}